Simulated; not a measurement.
{"series": "on α-cristobalite SiO₂(101) with 4.9 single silanols per nm²: CuL₂ binds at O–H and loses L as HL", "what_changes": "the ligand L", "about": "These values are gathered from the members' own records, and the series may have further members that aren't given here. A pair of members is compared in the methods that have both. The methods disagree on it if two put it in opposite orders, each by more than any stated margin, and it's otherwise too close to tell if one is within that margin. Signs are counted likewise. A percentage is null where the mean size is within the margin. Agreement between methods doesn't show that they're right.", "quantities": [{"quantity": "the barrier from the lowest earlier minimum on the surface to the saddle, in eV", "methods_and_checks": ["Plane-wave PAW DFT on slabs in the DFT code, with no zero-point terms. A learned potential proposed the structures, r²SCAN+rVV10 converged them, and any other method is a single point on those. This sort of step missed our check against measurements. Against 4 measured apparent activation energies, of silanes with silica's OH and of water with Al–CH₃, with zero-point terms added, r²SCAN+rVV10 was off by 0.27 eV on average (31% of their mean size), and too low in 2. On the same structures the error was 0.26 eV (30%) in HSE06-D3(BJ), 0.28 eV (33%) in rev-vdW-DF2, 0.48 eV (56%) in RPBE. Of 5 differences over 0.3 eV between those cases, r²SCAN+rVV10 had the right sign in 3, and was off by 0.45 eV (55%) on average. One reference was measured in supercritical CO₂, and one is our slope through two measured rates. No barrier of a metal precursor, or on a nitride, was checked. As a rough test of energies, one molecule's ligand exchanges in r²SCAN+rVV10 released this share of a whole cycle's measured heat, which includes the film's condensation: 72% for Al₂O₃. RPBE has no dispersion term, so can put a state that dispersion binds, as it does a large adsorbed molecule, far too high. The methods' agreement is therefore also counted without it."], "members": [{"member": "acac", "r²SCAN+rVV10": 0.58, "HSE06-D3(BJ)": 0.61, "rev-vdW-DF2": 0.65, "RPBE": 0.61, "ωB97M-V": 0.57}, {"member": "dmap", "r²SCAN+rVV10": 0.09, "HSE06-D3(BJ)": 0.1, "rev-vdW-DF2": 0.12, "RPBE": 0.22, "ωB97M-V": 0.08}, {"member": "hfac", "note": "Its own record lists a doubt. Its saddle is very loose, or another motion's.", "r²SCAN+rVV10": 0.92, "HSE06-D3(BJ)": 0.88, "rev-vdW-DF2": 0.91, "RPBE": 1.09, "ωB97M-V": 0.81}], "agreement": {"margin": 0.03, "all methods but RPBE": {"on_each_member's_sign": {"agree": 3, "disagree": 0}, "on_each_pair's_order": {"agree": 3, "disagree": 0}}, "all methods": {"on_each_member's_sign": {"agree": 3, "disagree": 0}, "on_each_pair's_order": {"agree": 3, "disagree": 0}}, "HSE06-D3(BJ) against r²SCAN+rVV10": {"on_each_member's_sign": {"agree": 3, "disagree": 0}, "on_each_pair's_order": {"agree": 3, "disagree": 0}, "mean_difference": 0.0, "mean_absolute_difference_as_percent_of_the_mean_size": 5.0, "mean_absolute_difference_in_changes_between_members_as_percent_of_their_mean_size": 8.4}, "rev-vdW-DF2 against r²SCAN+rVV10": {"on_each_member's_sign": {"agree": 3, "disagree": 0}, "on_each_pair's_order": {"agree": 3, "disagree": 0}, "mean_difference": 0.03, "mean_absolute_difference_as_percent_of_the_mean_size": 6.9, "mean_absolute_difference_in_changes_between_members_as_percent_of_their_mean_size": 9.6}, "ωB97M-V against r²SCAN+rVV10": {"on_each_member's_sign": {"agree": 3, "disagree": 0}, "on_each_pair's_order": {"agree": 3, "disagree": 0}, "mean_difference": -0.0433, "mean_absolute_difference_as_percent_of_the_mean_size": 8.2, "mean_absolute_difference_in_changes_between_members_as_percent_of_their_mean_size": 12.0}, "RPBE against r²SCAN+rVV10": {"on_each_member's_sign": {"agree": 3, "disagree": 0}, "on_each_pair's_order": {"agree": 3, "disagree": 0}, "mean_difference": 0.11, "mean_absolute_difference_as_percent_of_the_mean_size": 20.8, "mean_absolute_difference_in_changes_between_members_as_percent_of_their_mean_size": 16.9}}}, {"quantity": "the largest rise on the whole way from the reactants to the products, any desorption included, in eV", "methods_and_checks": ["Plane-wave PAW DFT on slabs in the DFT code, with no zero-point terms. A learned potential proposed the structures, r²SCAN+rVV10 converged them, and any other method is a single point on those. This sort of step missed our check against measurements. Against 4 measured apparent activation energies, of silanes with silica's OH and of water with Al–CH₃, with zero-point terms added, r²SCAN+rVV10 was off by 0.27 eV on average (31% of their mean size), and too low in 2. On the same structures the error was 0.26 eV (30%) in HSE06-D3(BJ), 0.28 eV (33%) in rev-vdW-DF2, 0.48 eV (56%) in RPBE. Of 5 differences over 0.3 eV between those cases, r²SCAN+rVV10 had the right sign in 3, and was off by 0.45 eV (55%) on average. One reference was measured in supercritical CO₂, and one is our slope through two measured rates. No barrier of a metal precursor, or on a nitride, was checked. As a rough test of energies, one molecule's ligand exchanges in r²SCAN+rVV10 released this share of a whole cycle's measured heat, which includes the film's condensation: 72% for Al₂O₃. RPBE has no dispersion term, so can put a state that dispersion binds, as it does a large adsorbed molecule, far too high. The methods' agreement is therefore also counted without it."], "members": [{"member": "acac", "r²SCAN+rVV10": 1.78, "HSE06-D3(BJ)": 1.74, "rev-vdW-DF2": 1.58, "RPBE": 0.7, "ωB97M-V": 1.73}, {"member": "dmap", "r²SCAN+rVV10": 1.63, "HSE06-D3(BJ)": 1.48, "rev-vdW-DF2": 1.53, "RPBE": 0.24, "ωB97M-V": 1.55}, {"member": "hfac", "note": "Its own record lists a doubt.", "r²SCAN+rVV10": 1.77, "HSE06-D3(BJ)": 1.51, "rev-vdW-DF2": 1.42, "RPBE": 1.63, "ωB97M-V": 1.7}], "agreement": {"margin": 0.03, "all methods but RPBE": {"on_each_member's_sign": {"agree": 3, "disagree": 0}, "on_each_pair's_order": {"agree": 1, "disagree": 1, "too_close_to_tell": 1}}, "all methods": {"on_each_member's_sign": {"agree": 3, "disagree": 0}, "on_each_pair's_order": {"agree": 1, "disagree": 2}}, "HSE06-D3(BJ) against r²SCAN+rVV10": {"on_each_member's_sign": {"agree": 3, "disagree": 0}, "on_each_pair's_order": {"agree": 1, "disagree": 0, "too_close_to_tell": 2}, "mean_difference": -0.15, "mean_absolute_difference_as_percent_of_the_mean_size": 8.7, "mean_absolute_difference_in_changes_between_members_as_percent_of_their_mean_size": 146.7}, "rev-vdW-DF2 against r²SCAN+rVV10": {"on_each_member's_sign": {"agree": 3, "disagree": 0}, "on_each_pair's_order": {"agree": 1, "disagree": 1, "too_close_to_tell": 1}, "mean_difference": -0.217, "mean_absolute_difference_as_percent_of_the_mean_size": 12.5, "mean_absolute_difference_in_changes_between_members_as_percent_of_their_mean_size": 166.7}, "ωB97M-V against r²SCAN+rVV10": {"on_each_member's_sign": {"agree": 3, "disagree": 0}, "on_each_pair's_order": {"agree": 2, "disagree": 0, "too_close_to_tell": 1}, "mean_difference": -0.0667, "mean_absolute_difference_as_percent_of_the_mean_size": 3.9, "mean_absolute_difference_in_changes_between_members_as_percent_of_their_mean_size": 20.0}, "RPBE against r²SCAN+rVV10": {"on_each_member's_sign": {"agree": 3, "disagree": 0}, "on_each_pair's_order": {"agree": 2, "disagree": 0, "too_close_to_tell": 1}, "mean_difference": -0.87, "mean_absolute_difference_as_percent_of_the_mean_size": 50.4, "mean_absolute_difference_in_changes_between_members_as_percent_of_their_mean_size": 833.3}}}, {"quantity": "the saddle's energy from the gas, in eV", "methods_and_checks": ["Plane-wave PAW DFT on slabs in the DFT code, with no zero-point terms. A learned potential proposed the structures, r²SCAN+rVV10 converged them, and any other method is a single point on those. This sort of step missed our check against measurements. Against 4 measured apparent activation energies, of silanes with silica's OH and of water with Al–CH₃, with zero-point terms added, r²SCAN+rVV10 was off by 0.27 eV on average (31% of their mean size), and too low in 2. On the same structures the error was 0.26 eV (30%) in HSE06-D3(BJ), 0.28 eV (33%) in rev-vdW-DF2, 0.48 eV (56%) in RPBE. Of 5 differences over 0.3 eV between those cases, r²SCAN+rVV10 had the right sign in 3, and was off by 0.45 eV (55%) on average. One reference was measured in supercritical CO₂, and one is our slope through two measured rates. No barrier of a metal precursor, or on a nitride, was checked. As a rough test of energies, one molecule's ligand exchanges in r²SCAN+rVV10 released this share of a whole cycle's measured heat, which includes the film's condensation: 72% for Al₂O₃. RPBE has no dispersion term, so can put a state that dispersion binds, as it does a large adsorbed molecule, far too high. The methods' agreement is therefore also counted without it."], "members": [{"member": "acac", "r²SCAN+rVV10": -1.04, "HSE06-D3(BJ)": -1.12, "rev-vdW-DF2": -0.8, "RPBE": 0.7, "ωB97M-V": -1.06}, {"member": "dmap", "r²SCAN+rVV10": -1.84, "HSE06-D3(BJ)": -1.87, "rev-vdW-DF2": -1.64, "RPBE": 0.03, "ωB97M-V": -1.83}, {"member": "hfac", "note": "Its own record lists a doubt. Its saddle is very loose, or another motion's.", "r²SCAN+rVV10": -0.44, "HSE06-D3(BJ)": -0.31, "rev-vdW-DF2": -0.11, "RPBE": 1.63, "ωB97M-V": -0.56}], "agreement": {"margin": 0.03, "all methods but RPBE": {"on_each_member's_sign": {"agree": 3, "disagree": 0}, "on_each_pair's_order": {"agree": 3, "disagree": 0}}, "all methods": {"on_each_member's_sign": {"agree": 0, "disagree": 2, "too_close_to_tell": 1}, "on_each_pair's_order": {"agree": 3, "disagree": 0}}, "HSE06-D3(BJ) against r²SCAN+rVV10": {"on_each_member's_sign": {"agree": 3, "disagree": 0}, "on_each_pair's_order": {"agree": 3, "disagree": 0}, "mean_difference": 0.00667, "mean_absolute_difference_as_percent_of_the_mean_size": 7.2, "mean_absolute_difference_in_changes_between_members_as_percent_of_their_mean_size": 15.0}, "rev-vdW-DF2 against r²SCAN+rVV10": {"on_each_member's_sign": {"agree": 3, "disagree": 0}, "on_each_pair's_order": {"agree": 3, "disagree": 0}, "mean_difference": 0.257, "mean_absolute_difference_as_percent_of_the_mean_size": 23.2, "mean_absolute_difference_in_changes_between_members_as_percent_of_their_mean_size": 9.3}, "ωB97M-V against r²SCAN+rVV10": {"on_each_member's_sign": {"agree": 3, "disagree": 0}, "on_each_pair's_order": {"agree": 3, "disagree": 0}, "mean_difference": -0.0433, "mean_absolute_difference_as_percent_of_the_mean_size": 4.5, "mean_absolute_difference_in_changes_between_members_as_percent_of_their_mean_size": 9.3}, "RPBE against r²SCAN+rVV10": {"on_each_member's_sign": {"agree": 0, "disagree": 2, "too_close_to_tell": 1}, "on_each_pair's_order": {"agree": 3, "disagree": 0}, "mean_difference": 1.89, "mean_absolute_difference_as_percent_of_the_mean_size": 171.1, "mean_absolute_difference_in_changes_between_members_as_percent_of_their_mean_size": 23.6}}}, {"quantity": "the adsorption energy, in eV", "methods_and_checks": ["Plane-wave PAW DFT on slabs in the DFT code, with no zero-point terms. A learned potential proposed the structures, r²SCAN+rVV10 converged them, and any other method is a single point on those. This sort of step missed our check against measurements. Against 4 measured apparent activation energies, of silanes with silica's OH and of water with Al–CH₃, with zero-point terms added, r²SCAN+rVV10 was off by 0.27 eV on average (31% of their mean size), and too low in 2. On the same structures the error was 0.26 eV (30%) in HSE06-D3(BJ), 0.28 eV (33%) in rev-vdW-DF2, 0.48 eV (56%) in RPBE. Of 5 differences over 0.3 eV between those cases, r²SCAN+rVV10 had the right sign in 3, and was off by 0.45 eV (55%) on average. One reference was measured in supercritical CO₂, and one is our slope through two measured rates. No barrier of a metal precursor, or on a nitride, was checked. As a rough test of energies, one molecule's ligand exchanges in r²SCAN+rVV10 released this share of a whole cycle's measured heat, which includes the film's condensation: 72% for Al₂O₃. RPBE has no dispersion term, so can put a state that dispersion binds, as it does a large adsorbed molecule, far too high. The methods' agreement is therefore also counted without it."], "members": [{"member": "acac", "r²SCAN+rVV10": -1.62, "HSE06-D3(BJ)": -1.73, "rev-vdW-DF2": -1.45, "RPBE": 0.09, "ωB97M-V": -1.63}, {"member": "dmap", "r²SCAN+rVV10": -1.93, "HSE06-D3(BJ)": -1.97, "rev-vdW-DF2": -1.76, "RPBE": -0.19, "ωB97M-V": -1.91}, {"member": "hfac", "note": "Its own record lists a doubt.", "r²SCAN+rVV10": -1.36, "HSE06-D3(BJ)": -1.18, "rev-vdW-DF2": -1.03, "RPBE": 0.54, "ωB97M-V": -1.38}], "agreement": {"margin": 0.03, "all methods but RPBE": {"on_each_member's_sign": {"agree": 3, "disagree": 0}, "on_each_pair's_order": {"agree": 3, "disagree": 0}}, "all methods": {"on_each_member's_sign": {"agree": 1, "disagree": 2}, "on_each_pair's_order": {"agree": 3, "disagree": 0}}, "HSE06-D3(BJ) against r²SCAN+rVV10": {"on_each_member's_sign": {"agree": 3, "disagree": 0}, "on_each_pair's_order": {"agree": 3, "disagree": 0}, "mean_difference": 0.01, "mean_absolute_difference_as_percent_of_the_mean_size": 6.7, "mean_absolute_difference_in_changes_between_members_as_percent_of_their_mean_size": 50.9}, "rev-vdW-DF2 against r²SCAN+rVV10": {"on_each_member's_sign": {"agree": 3, "disagree": 0}, "on_each_pair's_order": {"agree": 3, "disagree": 0}, "mean_difference": 0.223, "mean_absolute_difference_as_percent_of_the_mean_size": 13.6, "mean_absolute_difference_in_changes_between_members_as_percent_of_their_mean_size": 28.1}, "ωB97M-V against r²SCAN+rVV10": {"on_each_member's_sign": {"agree": 3, "disagree": 0}, "on_each_pair's_order": {"agree": 3, "disagree": 0}, "mean_difference": -0.00333, "mean_absolute_difference_as_percent_of_the_mean_size": 1.0, "mean_absolute_difference_in_changes_between_members_as_percent_of_their_mean_size": 7.0}, "RPBE against r²SCAN+rVV10": {"on_each_member's_sign": {"agree": 1, "disagree": 2}, "on_each_pair's_order": {"agree": 3, "disagree": 0}, "mean_difference": 1.78, "mean_absolute_difference_as_percent_of_the_mean_size": 109.0, "mean_absolute_difference_in_changes_between_members_as_percent_of_their_mean_size": 33.3}}}, {"quantity": "the reaction energy, in eV", "methods_and_checks": ["Plane-wave PAW DFT on slabs in the DFT code, with no zero-point terms. A learned potential proposed the structures, r²SCAN+rVV10 converged them, and any other method is a single point on those. This sort of step missed our check against measurements. Against 4 measured apparent activation energies, of silanes with silica's OH and of water with Al–CH₃, with zero-point terms added, r²SCAN+rVV10 was off by 0.27 eV on average (31% of their mean size), and too low in 2. On the same structures the error was 0.26 eV (30%) in HSE06-D3(BJ), 0.28 eV (33%) in rev-vdW-DF2, 0.48 eV (56%) in RPBE. Of 5 differences over 0.3 eV between those cases, r²SCAN+rVV10 had the right sign in 3, and was off by 0.45 eV (55%) on average. One reference was measured in supercritical CO₂, and one is our slope through two measured rates. No barrier of a metal precursor, or on a nitride, was checked. As a rough test of energies, one molecule's ligand exchanges in r²SCAN+rVV10 released this share of a whole cycle's measured heat, which includes the film's condensation: 72% for Al₂O₃. RPBE has no dispersion term, so can put a state that dispersion binds, as it does a large adsorbed molecule, far too high. The methods' agreement is therefore also counted without it."], "members": [{"member": "acac", "r²SCAN+rVV10": 0.11, "HSE06-D3(BJ)": -0.04, "rev-vdW-DF2": 0.06, "RPBE": 0.57, "ωB97M-V": 0.05}, {"member": "dmap", "r²SCAN+rVV10": -0.6, "HSE06-D3(BJ)": -0.8, "rev-vdW-DF2": -0.5, "RPBE": -0.06, "ωB97M-V": -0.72}, {"member": "hfac", "note": "Its own record lists a doubt.", "r²SCAN+rVV10": 0.41, "HSE06-D3(BJ)": 0.32, "rev-vdW-DF2": 0.4, "RPBE": 0.92, "ωB97M-V": 0.32}], "agreement": {"margin": 0.03, "all methods but RPBE": {"on_each_member's_sign": {"agree": 2, "disagree": 1}, "on_each_pair's_order": {"agree": 3, "disagree": 0}}, "all methods": {"on_each_member's_sign": {"agree": 2, "disagree": 1}, "on_each_pair's_order": {"agree": 3, "disagree": 0}}, "HSE06-D3(BJ) against r²SCAN+rVV10": {"on_each_member's_sign": {"agree": 2, "disagree": 1}, "on_each_pair's_order": {"agree": 3, "disagree": 0}, "mean_difference": -0.147, "mean_absolute_difference_as_percent_of_the_mean_size": 39.3, "mean_absolute_difference_in_changes_between_members_as_percent_of_their_mean_size": 10.9}, "rev-vdW-DF2 against r²SCAN+rVV10": {"on_each_member's_sign": {"agree": 3, "disagree": 0}, "on_each_pair's_order": {"agree": 3, "disagree": 0}, "mean_difference": 0.0133, "mean_absolute_difference_as_percent_of_the_mean_size": 14.3, "mean_absolute_difference_in_changes_between_members_as_percent_of_their_mean_size": 14.9}, "ωB97M-V against r²SCAN+rVV10": {"on_each_member's_sign": {"agree": 3, "disagree": 0}, "on_each_pair's_order": {"agree": 3, "disagree": 0}, "mean_difference": -0.09, "mean_absolute_difference_as_percent_of_the_mean_size": 24.1, "mean_absolute_difference_in_changes_between_members_as_percent_of_their_mean_size": 5.9}, "RPBE against r²SCAN+rVV10": {"on_each_member's_sign": {"agree": 3, "disagree": 0}, "on_each_pair's_order": {"agree": 3, "disagree": 0}, "mean_difference": 0.503, "mean_absolute_difference_as_percent_of_the_mean_size": 134.8, "mean_absolute_difference_in_changes_between_members_as_percent_of_their_mean_size": 7.9}}}]}